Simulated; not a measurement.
{"formula": "Cs2ReCl5F", "space_group": "I4mm", "property": "relaxed structure and formation energy", "method": {"name": "r²SCAN+rVV10", "program": "dft"}, "notes": ["A learned potential took the relaxation's first steps, and DFT finished it. No distortion of lower symmetry was looked for, except any that an order of spins or orbitals brings, so the crystal may be unstable against one.", "The values with spin–orbit coupling rest on a further run, with no atom moved and the spins started along c. All the others leave it out.", "The hull is built from a list of measured and predicted phases of these elements, in the same method. Most of those were relaxed by a learned potential and then loosely by DFT, which in a few left the potential's cell as it was.", "In our tests the cohesive energies of 22 transition metals missed by 0.4 eV per atom on average, and a compound carries its elements' errors in proportion.", "A label such as Cl1 counts that element's sites, in the structure's order.", "The formation energy is relative to bcc Cs, hcp Re, Cl₂ molecules and F₂ molecules.", "Our list of phases has no other structure of this formula, so none was compared.", "Its gap is called direct or indirect in the zone of the magnetic cell, which is twice as large as the crystal's primitive cell and folds its bands.", "Without a U, the gap in r²SCAN+rVV10 of a compound with moments on an open d shell can be several times too narrow.", "With spin–orbit coupling a gap in r²SCAN+rVV10 is usually too narrow, so it needn't be nearer the real one than the gap without.", "The magnetic orders were compared without spin–orbit coupling, which is strong on Re, and can change which is lowest.", "r²SCAN+rVV10 can choose the wrong magnetic order, or give one to a crystal that really has none."], "structure": {"cell": {"a": 7.069, "c": 10.222}, "sites": [["Cs", "4b", 0, 0.5, 0], ["Re", "2a", 0, 0, 0.2479], ["Cl", "2a", 0, 0, 0.0164], ["Cl", "8c", 0.2367, 0.2367, 0.2514], ["F", "2a", 0, 0, 0.4389]], "relaxed_in": "r²SCAN+rVV10", "before_relaxation": {"source": "a calculated one from the Alexandria database", "space_group": "I4mm", "cell": {"a": 7.386, "c": 10.539}, "sites": [["Cs", "4b", 0, 0.5, 0], ["Re", "2a", 0, 0, 0.2481], ["Cl", "2a", 0, 0, 0.0226], ["Cl", "8c", 0.2281, 0.2281, 0.2516], ["F", "2a", 0, 0, 0.4361]]}}, "values": {"formation_energy_eV_per_atom": -1.885, "energy_above_hull_meV_per_atom": 19, "cohesive_energy_eV_per_atom": 3.77, "band_gap_eV": 1.93, "gap_is_direct": true, "least_direct_gap_eV": 1.93, "density_g_per_cm3": 4.21, "volume_Å3_per_atom": 28.38, "magnetic_order": "antiferromagnetic", "kind_of_order_is_decided_in_this_method": true, "net_moment_μB_per_formula_unit": 0.0, "formation_energy_with_spin_orbit_eV_per_atom": -1.878, "band_gap_with_spin_orbit_eV": 1.83, "dimensions_of_bonding": 3, "is_polar": true, "nearest_neighbours_Å": {"Re–F": 1.95, "Re–Cl": 2.37, "Cs–Cl": 3.54}, "neighbours": {"Cs": "10 Cl (2 at 3.54, 4 at 3.57 and 4 at 3.59 Å) and 2 F at 3.59 Å [CsCl₁₀F₂ cuboctahedron]", "Re": "1 F at 1.95 Å and 5 Cl at 2.37 Å [ReFCl₅ octahedron]", "Cl1": "1 Re at 2.37 Å and 4 Cs at 3.54 Å", "Cl2": "1 Re at 2.37 Å and 4 Cs (2 at 3.57 and 2 at 3.59 Å)", "F": "1 Re at 1.95 Å and 4 Cs at 3.59 Å"}, "lowest_mixture_of_other_formulas": [{"formula": "Cs2ReCl6", "space_group": "Fm-3m", "share_of_atoms": 0.833, "formation_energy_eV_per_atom": -1.718, "structure_is_from": "the Materials Project"}, {"formula": "Cs2ReF6", "space_group": "P-3m1", "share_of_atoms": 0.167, "formation_energy_eV_per_atom": -2.833, "structure_is_from": "the Materials Project"}], "energy_above_that_mixture_meV_per_atom": 19}, "notes_on_the_results": {"on_the_method": {"known_error": "On compounds with a large volume per atom in our tests, it missed measured formation enthalpies by 0.06 eV per atom and volumes by 1.7% on average. Its competing phases and elements may have used any of our builds. Put on one zero, their energies agreed within 0.13 meV per atom in nine of ten, but about one magnetic run in fifty ended in another state."}}, "run_times": {"relaxation_and_ground_state": ["The learned potential PET-MAD, first guess at the structure, which DFT may not use (9 atoms): 11 s on 4 vCPUs (AMD EPYC).", "r²SCAN+rVV10 single point, 6 runs: from 6 s (9 atoms, 75 k-points, light settings) to 23 s (9 atoms, 144 k-points, spin-polarised) on 4 vCPUs (AMD EPYC), summing to 77 s.", "r²SCAN+rVV10 single point, 3 runs (18 atoms, spin-polarised): from 7 s (32 k-points, light settings) to 16 s (72 k-points) on 16 vCPUs (AMD EPYC), summing to 31 s.", "r²SCAN+rVV10 relaxation (9 atoms, 75 k-points, spin-polarised, 5 steps): 10 s on 16 vCPUs (AMD EPYC).", "r²SCAN+rVV10 single point with band energies, 3 runs (18 atoms, spin-polarised): from 12 s (16 k-points, bands at 11 k-points) to 40 s (72 k-points, bands at 43 k-points) on 16 vCPUs (AMD EPYC), summing to 69 s.", "r²SCAN+rVV10+SOC single point with band energies, 2 runs (18 atoms, 16 k-points): 24 s (bands at 11 k-points) and 2.0 min (with a search for the band edges over many further k-points) on 16 vCPUs.", "Together these used 74 vCPU-minutes."]}}